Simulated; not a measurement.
{"formula": "CaZr4Zn5", "space_group": "P4/mmm", "property": "Bader charges", "method": {"name": "r²SCAN, with Bader's analysis of the density", "program": "our DFT code", "known_error": "In our tests on over 100 crystals, our DFT code's and VASP's mean charges of an element differed by 0.01 e in the median, and by about 0.3 e at most, in perchlorates, where our DFT code's match a calculation with all the electrons."}, "notes": ["Sites are numbered by element in the order of the structure's list, and are given only where an element's atoms differ by 0.05 e or more.", "A Bader charge is not an oxidation state: in a salt it's usually smaller, and in an alloy it also counts how the atoms share the space.", "Our own script averages the atoms' charges, and gives any maximum of the density on a bond between two like atoms of a non-metal or metalloid to those atoms.", "Electrons between the atoms, as in an electride, count as an atom's unless the density has a maximum there."], "values": {"mean_charges_e": {"Ca": 1.28, "Zr": 1.11, "Zn": -1.14}, "charges_of_unlike_sites_e": {"Zn1": -1.09, "Zn2": -1.27, "Zn3": -1.04}, "mean_basin_volumes_Å3": {"Ca": 14.6, "Zr": 17.1, "Zn": 22.0}}, "structure": {"cell": {"a": 3.382, "c": 16.864}, "sites": [["Ca", "1a", 0, 0, 0], ["Zr", "2g", 0, 0, 0.2088], ["Zr", "2g", 0, 0, 0.4034], ["Zn", "1d", 0.5, 0.5, 0.5], ["Zn", "2h", 0.5, 0.5, 0.1202], ["Zn", "2h", 0.5, 0.5, 0.3072]], "relaxed_in": "r²SCAN", "starting_structure": "a calculated one from the Alexandria database"}, "ground_state": {"method": "r²SCAN", "program": "our DFT code", "energy_above_hull_meV_per_atom": 23, "magnetic_order": "none"}, "run_times": {"this_property": ["Our DFT code, r²SCAN single point with Bader charges (10 atoms, 484 k-points): 27 s on 4 vCPUs (AMD EPYC)."]}}